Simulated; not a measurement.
{"formula": "Na3Sr2SbO6", "space_group": "C2/m", "property": "refractive index and optical absorption", "method": {"name": "r²SCAN by independent particles, moved to HSE06's gap, without excitons, local fields, phonons or spin–orbit coupling", "program": "dft", "known_error": "In our tests on 54 crystals with direct gaps over 1.2 eV, it missed the refractive index measured below the gap by 3% on average, while Abbe numbers were about a quarter too high, and absorption near the edge was often only half the measured."}, "notes": ["If p, d or f levels of Sb form a band edge, spin–orbit coupling mixes them, which can brighten a weak or forbidden transition, though not one that parity forbids.", "The remaining notes are on the crystal's structure and ground state.", "The gap in r²SCAN is typically 20 to 30% too narrow, by our tests."], "structure": {"cell": {"a": 5.994, "b": 10.556, "c": 5.835, "beta": 109.57}, "sites": [["Na", "2a", 0, 0, 0], ["Na", "4g", 0, 0.3565, 0], ["Sr", "4h", 0, 0.1686, 0.5], ["Sb", "2d", 0, 0.5, 0.5], ["O", "4i", 0.2857, 0, 0.7045], ["O", "8j", 0.2063, 0.3633, 0.7168]], "relaxed_in": "r²SCAN", "starting_structure": "a calculated one, made by putting other elements into a structure from the Materials Project or the Crystallography Open Database and relaxing it with the learned potential PET-OMat"}, "values": {"refractive_index_at_long_wavelengths": 1.74, "electronic_permittivity": 3.04, "refractive_index_at_589_nm": 1.77, "refractive_index_at_589_nm_by_polarisation": {"nearly perpendicular to the ab plane": 1.75, "at 5° from a": 1.78, "along b": 1.79}, "birefringence_at_long_wavelengths": 0.043, "birefringence_at_589_nm": 0.046, "abbe_number": 34, "onset_of_direct_absorption_at_1_per_μm_eV": 4.44, "onset_above_band_gap_eV": 0.41, "onset_of_direct_absorption_at_10_per_μm_eV": 5.04, "direct_absorption_at_589_nm_per_μm": 0, "efficiency_of_an_ideal_solar_cell_0.5_μm_thick_by_direct_absorption_percent": 0.0}, "ground_state": {"method": "r²SCAN", "program": "dft", "energy_above_hull_meV_per_atom": 15, "magnetic_order": "none"}, "notes_on_the_results": {"notes": ["Every transition is moved up by 1.00 eV, which makes the least direct gap 4.03 eV, as in HSE06. That is also its band gap, to within 0.02 eV.", "The transition across r²SCAN's least direct gap, at Γ, is forbidden or nearly so: its Kane energy 2|p|²/m is under 0.01 eV. The first transition at that point whose mean Kane energy is 1 eV or more lies 0.43 eV higher.", "Direct absorption that is under 1 per μm, but can still matter in a thick piece, begins at the least direct gap of 4.03 eV.", "The polarisations' onsets lie close together: their spread, from where one reaches 1 per μm to where all do, is 0.03 eV.", "Up to 11 eV, the mean ε₂, smoothed by 0.1 eV, has peaks of 1.7 at 6.3 eV and 4.9 at 9.3 eV.", "The onsets share the error of HSE06's gap. In our tests on crystals other than halides to which it gave 4 to 6 eV, HSE06 missed 14 measured band gaps by 0.4 eV on average, nearly always too narrow, and 28 edges of absorption by as much, either way."]}, "run_times": {"this_property": ["HSE06 single point with band energies (12 atoms, 36 k-points, bands at 3 k-points): 20 s on 16 vCPUs (Intel Xeon).", "r²SCAN single point with independent-particle optics (12 atoms, 96 k-points, 24-point k-mesh for the optics, 97 bands, k·p interpolation between the k-points): 45 s on 4 vCPUs (Intel Xeon).", "r²SCAN single point with independent-particle optics (12 atoms, 96 k-points, 1 k-point for the optics, 30 empty bands): 31 s on 4 vCPUs (Intel Xeon).", "Together these used 10 vCPU-minutes."]}}